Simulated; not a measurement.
{"formula": "SrVTeO6", "space_group": "P312", "property": "relaxed structure and formation energy", "method": {"name": "r²SCAN", "program": "dft", "known_error": "On oxides and halides in our tests, it missed measured formation enthalpies by 0.07 eV per atom and volumes by 1% on average. Its competing phases and elements may have used any of our builds. Put on one zero, their energies agreed within 0.13 meV per atom in nine of ten, but about one magnetic run in fifty ended in another state."}, "notes": ["A learned potential took the relaxation's first steps, and DFT finished it. No distortion of lower symmetry was looked for, except any that an order of spins or orbitals brings, so the crystal may be unstable against one.", "The values with spin–orbit coupling rest on a further run, with no atom moved and the spins started along c. All the others leave it out.", "The hull is built from a list of measured and predicted phases of these elements, in the same method. Most of those were relaxed by a learned potential and then loosely by DFT, which in a few left the potential's cell as it was.", "In our tests the cohesive energies of 22 transition metals missed by 0.4 eV per atom on average, and a compound carries its elements' errors in proportion.", "Its gap is called direct or indirect in the zone of the magnetic cell, which is twice as large as the crystal's primitive cell and folds its bands.", "r²SCAN can choose the wrong magnetic order, or give one to a crystal that really has none."], "caution": "Some of these results are doubtful; see the notes after them.", "structure": {"cell": {"a": 5.165, "c": 5.351}, "sites": [["Sr", "1a", 0, 0, 0], ["V", "1d", "1/3", "2/3", 0.5], ["Te", "1f", "2/3", "1/3", 0.5], ["O", "6l", 0.388, 0.0004, 0.7026]], "relaxed_in": "r²SCAN", "before_relaxation": {"source": "a calculated one, made by putting other elements into a structure from the Materials Project or the Crystallography Open Database and relaxing it with the learned potential PET-OMat", "space_group": "P312", "cell": {"a": 5.214, "c": 5.493}, "sites": [["Sr", "1a", 0, 0, 0], ["V", "1d", "1/3", "2/3", 0.5], ["Te", "1f", "2/3", "1/3", 0.5], ["O", "6l", 0.3819, 0.0017, 0.6994]]}}, "values": {"formation_energy_eV_per_atom": -2.227, "energy_above_hull_meV_per_atom": 22, "cohesive_energy_eV_per_atom": 5.09, "band_gap_eV": 0.86, "gap_is_direct": false, "least_direct_gap_eV": 0.91, "density_g_per_cm3": 4.87, "volume_Å3_per_atom": 13.73, "magnetic_order": "antiferromagnetic", "kind_of_order_is_decided_in_this_method": true, "net_moment_μB_per_formula_unit": 0.0, "formation_energy_with_spin_orbit_eV_per_atom": -2.219, "band_gap_with_spin_orbit_eV": 0.86, "dimensions_of_bonding": 3, "is_polar": false, "nearest_neighbours_Å": {"Te–O": 1.93, "V–O": 1.93, "Sr–O": 2.56}, "neighbours": {"Sr": "6 O at 2.56 Å [SrO₆ octahedron, angles 85 to 95°]", "V": "6 O at 1.93 Å [VO₆ octahedron, angles 79 to 100°]", "Te": "6 O at 1.93 Å [TeO₆ octahedron, angles 79 to 100°]", "O": "1 Te at 1.93 Å, 1 V at 1.93 Å (Te–O–V 101°) and 1 Sr at 2.56 Å"}, "lowest_mixture_of_other_formulas": [{"formula": "SrV2O6", "space_group": "Pnma", "share_of_atoms": 0.5, "formation_energy_eV_per_atom": -2.821, "structure_is_from": "the Materials Project"}, {"formula": "SrTe3O8", "space_group": "P4_2/m", "share_of_atoms": 0.333, "formation_energy_eV_per_atom": -1.535, "structure_is_from": "the Materials Project"}, {"formula": "SrTeO4", "space_group": "Pbcn", "share_of_atoms": 0.167, "formation_energy_eV_per_atom": -1.962, "structure_is_from": "the Materials Project"}], "energy_above_that_mixture_meV_per_atom": 22}, "notes_on_the_results": {"notes": ["Through its 6 O, Sr shares corners with 6 V and 6 Te. Through its 6 O, V shares edges with 3 Te, and corners with 6 Sr. Through its 6 O, Te shares edges with 3 V, and corners with 6 Sr.", "The formation energy is relative to fcc Sr (ferromagnetic in r²SCAN, unlike the real metal; the moments lower that metal by about 8 meV per Sr atom), bcc V, trigonal Te and O₂ molecules.", "Another structure of this formula, one from Alexandria in space group P-31c, lies 1 meV per atom above the crystal, which counts as a tie, and has nearly the same volume.", "Without a U, the gap in r²SCAN of a compound with moments on an open d shell can be several times too narrow."]}, "run_times": {"relaxation_and_ground_state": ["The learned potential PET-OMat, first guess at the structure, which DFT may not use (9 atoms): 8 s on 4 vCPUs (AMD EPYC).", "r²SCAN single point, 8 runs: from 8 s (9 atoms, 6×6×6 k-mesh, light settings) to 25 s (9 atoms, 8×8×8 k-mesh, spin-polarised) on 4 vCPUs (AMD EPYC), summing to 1.9 min.", "r²SCAN single point, 4 runs (spin-polarised): from 10 s (18 atoms, 96 k-points, light settings) to 32 s (18 atoms, 256 k-points) on 16 vCPUs (AMD EPYC), summing to 76 s.", "r²SCAN relaxation, 2 runs (spin-polarised, 6 steps): 11 s (9 atoms, 150 k-points) and 30 s (18 atoms, 90 k-points) on 16 vCPUs (AMD EPYC).", "r²SCAN single point with band energies, 3 runs (18 atoms, spin-polarised): from 11 s (45 k-points, bands at 11 k-points) to 62 s (256 k-points, bands at 160 k-points) on 16 vCPUs (AMD EPYC), summing to 1.7 min.", "r²SCAN+SOC single point with band energies (18 atoms, 45 k-points, bands at 11 k-points): 70 s on 16 vCPUs (AMD EPYC).", "Together these used 86 vCPU-minutes."]}}